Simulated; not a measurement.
{"formula": "BaCuAsS3", "space_group": "Pbam", "property": "spin–orbit splittings at the band edges", "method": {"name": "r²SCAN with spin–orbit coupling", "program": "dft", "known_error": "In our tests on 11 semiconductors with no atom heavier than tellurium, r²SCAN's split-off energies were typically 5% under the measured ones (in Carrier and Wei, arXiv:cond-mat/0403409), while its gaps are usually too narrow, and its spin splittings have had only one test against measurement (Sakano et al., arXiv:1205.3005)."}, "notes": ["The bands, and so the gap, were made self-consistent with spin–orbit coupling, with no atom moved.", "The crystal has an inversion, which with time reversal keeps every level twofold, so no band's spins are split.", "Coordinates of k are in the reciprocal axes of the conventional cell.", "The remaining notes are on the crystal's structure and ground state.", "r²SCAN puts Cu's and Ag's filled d levels too high, so such a compound's gap is typically 0.6 to 1.1 eV too narrow, and can close."], "structure": {"cell": {"a": 11.617, "b": 12.328, "c": 8.305}, "sites": [["Ba", "4g", 0.0047, 0.1687, 0], ["Ba", "4h", 0.1712, 0.5268, 0.5], ["Cu", "8i", 0.2381, 0.321, 0.2449], ["As", "4g", 0.2082, 0.5424, 0], ["As", "4h", 0.0097, 0.2239, 0.5], ["S", "4g", 0.2375, 0.7295, 0], ["S", "4h", 0.1886, 0.7777, 0.5], ["S", "8i", 0.0391, 0.3402, 0.2916], ["S", "8i", 0.1725, 0.9921, 0.2014]], "relaxed_in": "r²SCAN", "starting_structure": "a guess, made by putting other elements into another crystal's structure, and relaxing or resizing it with learned potentials"}, "values": {"r²SCAN_gap_without_the_coupling_eV": 1.44, "r²SCAN_gap_with_the_coupling_eV": 1.43, "valence_top_at": "zone-boundary point k = (0, 0, 0.5)", "conduction_bottom_at": "Γ", "valence_spin_splitting_meV": 0, "valence_spin_splitting_coefficient_α_eV_Å": 0, "conduction_spin_splitting_meV": 0, "conduction_spin_splitting_coefficient_α_eV_Å": 0}, "ground_state": {"method": "r²SCAN", "program": "dft", "energy_above_hull_meV_per_atom": 0, "magnetic_order": "none"}, "notes_on_the_results": {"notes": ["Without the coupling, neither edge is a threefold level that lies clear of the other bands, so no split-off energy is given."]}, "run_times": {"this_property": ["r²SCAN+SOC single point with band energies (48 atoms, 12 k-points, with a search for the band edges over many further k-points): 70 s on 16 vCPUs (AMD EPYC)."]}}